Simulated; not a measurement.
{"formula": "AuSbSe", "space_group": "Cm", "property": "Mössbauer parameters", "of": {"nucleus": "121Sb"}, "method": {"name": "r²SCAN+rVV10", "program": "dft", "known_error": "In our tests its isomer shifts missed 16 measured ones by 0.5 mm/s on average, and its quadrupole couplings missed 83 measured ones of various elements, three of them Sb's, by 10% in the median."}, "notes": ["The parameters are for atoms at rest. Velocities are for the γ ray of 37.13 keV. The coupling is eQVzz, for the ground level's tabulated quadrupole moment Q of −543 mb (Stone, IAEA, INDC(NDS)-0833, 2021).", "The isomer shift is against InSb, from the density at the nucleus by a straight line that is fitted to the measured shifts of 16 sites. In our tests that line put InSb itself at +0.47 mm/s, and not at zero. How well it ranks similar crystals hasn't been tested.", "Spin–orbit coupling is left out, which can move the gradients at and beside Au and Sb. In our tests it moved some heavy elements' by next to nothing, and Bi's in Bi₂Se₃ by over half."], "caution": "The crystal's structure or ground state is in some doubt; see the notes after the results.", "structure": {"cell": {"a": 7.718, "b": 3.954, "c": 4.793, "beta": 91.77}, "sites": [["Au", "2a", 0, 0, 0], ["Sb", "2a", 0.3626, 0, 0.3007], ["Se", "2a", 0.6118, 0, 0.6946]], "relaxed_in": "r²SCAN+rVV10", "starting_structure": "a calculated one from the Alexandria database"}, "values": {"sites": {"Sb": {"isomer_shift_mm_per_s": -3.34, "quadrupole_coupling_mm_per_s": -9.12, "Vzz_1e21_V_per_m2": 20.8, "asymmetry": 0.0, "Vzz_axis": "at 14° to its shortest bond (to Se)"}}}, "ground_state": {"method": "r²SCAN+rVV10", "program": "dft", "energy_above_hull_meV_per_atom": 38, "magnetic_order": "none"}, "notes_on_the_results": {"notes": ["By Löwdin's projections, Sb's valence shell holds 1.86 s and 3.04 p electrons, of which the p orbital along the axis of Vzz holds 0.85 electrons, and the two across it 1.10 each on average. These counts move charge from anions to cations, so they compare only between sites with like neighbours, and to about 0.03 electron. In our tests such counts followed large changes of a gradient, but not always those of about 10%. In a few test crystals an s electron was worth about −19 mm/s of shift, and a p electron +1.", "The remaining notes are on the crystal's structure and ground state.", "Another structure of this formula, one built by analogy with a form of AuSbTe, in space group C2/c, lies 37 meV per atom below the crystal."]}, "run_times": {"this_property": ["r²SCAN+rVV10 single point with electric field gradients, 2 runs (3 atoms): 29 s (6,534 k-points) and 70 s (14,400 k-points) on 16 vCPUs (AMD EPYC).", "r²SCAN+rVV10 single point (3 atoms, 3,024 k-points): 26 s on 16 vCPUs (AMD EPYC).", "Together these used 33 vCPU-minutes."]}}